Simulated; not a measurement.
{"formula": "Ti3Mn3GeSi2", "space_group": "P-62m", "property": "relaxed structure and formation energy", "method": {"name": "r²SCAN", "program": "dft", "known_error": "On magnetic metals in our tests, it missed measured formation enthalpies by 0.08 eV per atom and volumes by 2% on average. Its competing phases and elements may have used any of our builds. Put on one zero, their energies agreed within 0.13 meV per atom in nine of ten, but about one magnetic run in fifty ended in another state."}, "notes": ["A learned potential took the relaxation's first steps, and DFT finished it. No distortion of lower symmetry was looked for, except any that an order of spins or orbitals brings, so the crystal may be unstable against one.", "The hull is built from a list of measured and predicted phases of these elements, in the same method. Most of those were relaxed by a learned potential and then loosely by DFT, which in a few left the potential's cell as it was.", "In our tests the cohesive energies of 22 transition metals missed by 0.4 eV per atom on average, and a compound carries its elements' errors in proportion.", "The states at the Fermi level are averaged over about 0.1 eV.", "Our list of phases has no other structure of this formula, so none was compared.", "r²SCAN can give a metal moments that are too large, or that the real one lacks, and can choose the wrong order.", "r²SCAN's large moments on Mn made several metals' volumes over 5% too large in our tests."], "structure": {"cell": {"a": 6.541, "c": 3.567}, "sites": [["Ti", "3f", 0.416, 0, 0], ["Mn", "3g", 0.7417, 0, 0.5], ["Ge", "1a", 0, 0, 0], ["Si", "2d", "1/3", "2/3", 0.5]], "relaxed_in": "r²SCAN", "before_relaxation": {"source": "a calculated one from the Open Quantum Materials Database", "space_group": "P-62m", "cell": {"a": 6.566, "c": 3.217}, "sites": [["Ti", "3f", 0.4084, 0, 0], ["Mn", "3g", 0.7341, 0, 0.5], ["Ge", "1a", 0, 0, 0], ["Si", "2d", "1/3", "2/3", 0.5]]}}, "values": {"formation_energy_eV_per_atom": -0.62, "energy_above_hull_meV_per_atom": 26, "cohesive_energy_eV_per_atom": 4.73, "band_gap_eV": 0.0, "states_at_fermi_level_per_eV_per_atom": 0.41, "unenhanced_sommerfeld_coefficient_mJ_per_K2_per_mol_of_atoms": 0.97, "density_g_per_cm3": 5.49, "volume_Å3_per_atom": 14.68, "magnetic_order": "ferrimagnetic", "kind_of_order_is_decided_in_this_method": true, "net_moment_μB_per_formula_unit": 7.6, "dimensions_of_bonding": 3, "is_polar": false, "nearest_neighbours_Å": {"Mn–Ge": 2.46, "Mn–Si": 2.46, "Ti–Si": 2.65}, "neighbours": {"Ti": "4 Si at 2.65 Å, 1 Ge at 2.72 Å, 6 Mn (2 at 2.78 and 4 at 2.97 Å) and 4 Ti at 3.41 Å", "Mn": "2 Ge at 2.46 Å, 2 Si at 2.46 Å, 6 Ti (2 at 2.78 and 4 at 2.97 Å) and 2 Mn at 2.93 Å", "Ge": "6 Mn at 2.46 Å and 3 Ti at 2.72 Å", "Si": "3 Mn at 2.46 Å and 6 Ti at 2.65 Å"}, "shortest_distances_of_other_pairs_Å": {"Ge–Ge": 3.57, "Si–Si": 3.57}, "lowest_mixture_of_other_formulas": [{"formula": "TiMnSi", "space_group": "P-62m", "share_of_atoms": 0.5, "formation_energy_eV_per_atom": -0.667, "structure_is_by_analogy": true}, {"formula": "Ti3Mn3Ge2Si", "space_group": "P-62m", "share_of_atoms": 0.5, "formation_energy_eV_per_atom": -0.626, "structure_is_from": "OQMD"}], "energy_above_that_mixture_meV_per_atom": 26}, "notes_on_the_results": {"notes": ["The formation energy is relative to ω-Ti (lower in r²SCAN than its usual form), antiferromagnetic δ-Mn (lower in r²SCAN than its usual form), diamond Ge and diamond Si."]}, "run_times": {"relaxation_and_ground_state": ["The learned potential PET-OMat, first guess at the structure, which DFT may not use (9 atoms): 7 s on 4 vCPUs (AMD EPYC).", "r²SCAN single point, 5 runs (9 atoms, spin-polarised): from 22 s (112 k-points) to 56 s (360 k-points, light settings) on 4 vCPUs (AMD EPYC), summing to 3.2 min.", "r²SCAN relaxation, 5 runs (spin-polarised): from 12 s (9 atoms, 396 k-points, 3 steps) to 51 s (18 atoms, 144 k-points, 8 steps) on 16 vCPUs (AMD EPYC), summing to 2.4 min.", "r²SCAN single point, 7 runs (spin-polarised): from 17 s (9 atoms, 360 k-points, light settings) to 38 s (9 atoms, 896 k-points) on 4 vCPUs (AMD EPYC), summing to 3.4 min.", "r²SCAN single point, 10 runs (spin-polarised): from 11 s (18 atoms, 162 k-points, light settings) to 35 s (18 atoms, 336 k-points) on 16 vCPUs (AMD EPYC), summing to 3.1 min.", "r²SCAN single point with band energies (9 atoms, 896 k-points, bands at 148 k-points, spin-polarised): 17 s on 16 vCPUs (AMD EPYC).", "Together these used 2.0 vCPU-hours."]}}